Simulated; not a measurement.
{"formula": "PaBr3", "space_group": "P-1", "property": "relaxed structure and formation energy", "method": {"name": "r²SCAN+rVV10", "program": "dft", "known_error": "On compounds of Pa to Cm in our tests, with or without rVV10, it missed over 50 measured formation enthalpies by 0.07 to 0.08 eV per atom and 147 volumes by 2.2% on average. Its competing phases and elements may have used any of our builds. Put on one zero, their energies agreed within 0.13 meV per atom in nine of ten, but about one magnetic run in fifty ended in another state."}, "notes": ["The values with spin–orbit coupling rest on a further run, with no atom moved and the spins started along c. All the others leave it out. With Pa to Cm we haven't tested the coupling's effect on the formation energy against measurement, and it can differ much between functionals and between programs.", "The hull is built from a list of measured and predicted phases of these elements, in the same method. Most of those were relaxed by a learned potential and then loosely by DFT, which in a few left the potential's cell as it was.", "In our tests the cohesive energies of Th to Cm missed by up to 1 eV per atom.", "A label such as Br1 counts that element's sites, in the structure's order.", "Few compounds of Pa have been made, so a missing competing phase is likelier than usual.", "A partly filled 5f shell has several states in r²SCAN, and a calculation can end in one that is up to 0.1 eV per atom above the lowest, with another gap and another ranking of the magnetic orders. An order of the 5f electrons can distort a crystal far more here than it really does: in our tests it strained a cubic one by 3.5%.", "The moments on protactinium are the spins alone, without the orbital moment, which opposes the spin and is usually as large or larger. The real moments on protactinium, and their order, may be quite different, or they may vanish.", "Protactinium has no stable isotope, so this crystal is radioactive.", "With spin–orbit coupling a gap in r²SCAN+rVV10 is usually too narrow, so it needn't be nearer the real one than the gap without.", "r²SCAN+rVV10 can choose the wrong magnetic order, or give one to a crystal that really has none."], "caution": "Some of these results are doubtful; see the notes after them.", "structure": {"cell": {"a": 6.695, "b": 6.96, "c": 7.063, "alpha": 100.45, "beta": 98.84, "gamma": 118.73}, "sites": [["Pa", "2i", 0.1814, 0.3622, 0.0015], ["Br", "2i", 0.0842, 0.9212, 0.7625], ["Br", "2i", 0.2633, 0.7683, 0.2706], ["Br", "2i", 0.4102, 0.5856, 0.7299]], "relaxed_in": "r²SCAN+rVV10", "before_relaxation": {"source": "a calculated one from the Open Quantum Materials Database", "space_group": "C2/m", "cell": {"a": 6.908, "b": 11.959, "c": 7.726, "beta": 107.57}, "sites": [["Pa", "4g", 0, 0.1664, 0], ["Br", "4i", 0.2457, 0, 0.2378], ["Br", "8j", 0.247, 0.3329, 0.2369]]}}, "values": {"formation_energy_eV_per_atom": -1.553, "energy_above_hull_meV_per_atom": 84, "cohesive_energy_eV_per_atom": 4.38, "band_gap_eV": 0.36, "gap_is_direct": false, "least_direct_gap_eV": 0.37, "density_g_per_cm3": 5.74, "volume_Å3_per_atom": 34.06, "magnetic_order": "ferromagnetic", "kind_of_order_is_decided_in_this_method": false, "net_moment_μB_per_formula_unit": 2.0, "formation_energy_with_spin_orbit_eV_per_atom": -1.538, "band_gap_with_spin_orbit_eV": 0.26, "dimensions_of_bonding": 2, "is_polar": false, "nearest_neighbours_Å": {"Pa–Br": 2.85}, "neighbours": {"Pa": "6 Br (2 at 2.85, 2 at 2.90 and 2 at 2.93 Å) and 2 Pa at 3.75 Å [PaBr₆ octahedron, angles 82 to 99°]", "Br1": "2 Pa at 2.93 Å (98° apart)", "Br2": "2 Pa at 2.85 and 2.90 Å (81° apart)", "Br3": "2 Pa at 2.85 and 2.90 Å (81° apart)"}, "lowest_mixture_of_other_formulas": [{"formula": "PaBr4", "space_group": "I4_1/a", "share_of_atoms": 0.938, "formation_energy_eV_per_atom": -1.688, "structure_is_by_analogy": true}, {"formula": "Pa", "share_of_atoms": 0.062}], "energy_above_that_mixture_meV_per_atom": 29}, "notes_on_the_results": {"notes": ["DFT reaches this structure both by itself and after a learned potential has taken the relaxation's first steps. No distortion of lower symmetry was looked for, except any that an order of spins or orbitals brings, so the crystal may be unstable against one.", "The crystal's relaxation began in space group C2/m with 8 atoms in the primitive cell, and didn't keep that symmetry.", "Through its 6 Br, Pa shares edges with 3 Pa.", "The strongest bonds, judged by their lengths, form layers, and the shortest contact between those is Br–Br at 3.76 Å.", "The formation energy is relative to tetragonal Pa and solid Br₂.", "The crystal lies 84 meV per atom above another structure of this formula, one built by analogy with a form of NpBr₃, in space group Cmcm. That structure has a formation energy of −1.637 eV per atom and 29.5 Å³ per atom, and is listed with 8 atoms in its primitive cell. On its own mesh of k-points, that structure's gap is 0.5 eV in r²SCAN+rVV10 (a full calculation may find another magnetic order, and a gap that differs by about 1 eV).", "The PaBr₄ in the mixture lies 4 meV per atom below a measured form, which is in space group I4_1/amd (COD 1527192).", "The magnetic order is undecided, since an order that lay near or below parallel spins in rougher runs has no final run on this structure.", "The band gap is indirect, from Γ to the zone-boundary point k = (0, 0.5, −0.5). Both edges of the gap belong to the majority spin. The least direct gap within one spin lies at the zone-boundary point k = (0, 0.5, −0.5). r²SCAN puts the filled 5f levels of protactinium too high and the empty ones too low, so the real gap may be much wider than r²SCAN's, as it was by 1.5 to 2 eV in our tests of three dioxides. Here k is in the reciprocal axes of the conventional cell.", "Spin–orbit coupling changes the gap by at most a third, and on average narrows the direct gaps by under a third of the least one, so the bands are taken not to be inverted by it."]}, "run_times": {"relaxation_and_ground_state": ["The learned potential PET-MAD, first guess at the structure, which DFT may not use (8 atoms): 11 s on 4 vCPUs (AMD EPYC).", "r²SCAN+rVV10 single point, 3 runs (8 atoms, spin-polarised): from 31 s (63 k-points, light settings) to 2.3 min (32 k-points) on 4 vCPUs, summing to 4.5 min.", "r²SCAN+rVV10 single point, 5 runs (spin-polarised, light settings): from 14 s (8 atoms, 80 k-points) to 53 s (16 atoms, 42 k-points) on 16 vCPUs, summing to 2.4 min.", "r²SCAN+rVV10 relaxation, 8 runs (spin-polarised): from 6 s (8 atoms, 32 k-points, 2 steps) to 76 s (32 atoms, 24 k-points, 7 steps) on 16 vCPUs, summing to 4.5 min.", "r²SCAN+rVV10 single point, 19 runs (spin-polarised): from 7 s (16 atoms, 30 k-points, light settings) to 44 s (16 atoms, 32 k-points, light settings) on 16 vCPUs, summing to 4.9 min.", "r²SCAN+rVV10 single point, 7 runs (8 atoms, light settings): from 10 s (45 k-points) to 31 s (63 k-points, spin-polarised) on 4 vCPUs (AMD EPYC), summing to 2.2 min.", "r²SCAN+rVV10 single point with band energies, 4 runs (8 atoms, spin-polarised): from 10 s (48 k-points, bands at 17 k-points) to 38 s (180 k-points, bands at 260 k-points) on 16 vCPUs, summing to 91 s.", "r²SCAN+rVV10+SOC single point with band energies, 2 runs (8 atoms, 48 k-points): 18 s (bands at 17 k-points) and 23 s (with a search for the band edges over many further k-points) on 16 vCPUs (AMD EPYC).", "Together these used 4.2 vCPU-hours."]}}